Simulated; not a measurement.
{"property": "core-level binding energies and their shifts (XPS)", "surface": "Si(110), with one H on each top Si atom", "species": "XeF2 (xenon difluoride), after a reaction on the surface. It is split into Xe (with no bond to the surface) and 2 × F (bonded to the surface's Si). H2 came loose from the slab. Within the adsorbate 2 Xe–F bonds opened. Within the slab 2 Si–H bonds opened and 1 H–H bond formed.", "structure_from": "r²SCAN+rVV10 in our DFT code relaxed it, after a search with a learned potential. That search was for the whole adsorbate and met this product on the way, so other products may lie lower, and the barrier to it wasn't calculated. In that functional it lies at -6.35 eV from the clean slab and the free adsorbate.", "series": ["Core levels of the products of the adsorption of fluorinating gases on Si(110), with one H on each top Si atom, changing the gas", "Core levels of the products of the adsorption of XeF2 on H-ended Si, changing the face"], "slab": "The slab was cut from the bulk crystal, with 5 atomic layers and an H-capped back. The lowest layer and its H are held. Here its cell has 60 Si, 24 H, Xe and 2 F in all, on 1.25 nm², which makes 0.80 of the added species per nm².", "definition": "A binding energy is the energy that takes one electron out of that atom's core shell, with the other electrons relaxed and the nuclei held, as in the main line of an X-ray photoelectron spectrum (XPS). It counts from the clean face's vacuum level, with the substrate's own lines held where they are on the clean face, as spectra are aligned in practice. A measured spectrum counts from the sample's Fermi level, and so lies several eV lower, so it's the distances between the lines here, the substrate's included, that compare with one. A shift is this line less the other, so that a positive one is a higher binding energy. Its initial-state part is the change in the depth of the shell's Kohn–Sham level without a hole, and its final-state part is the rest, which is negative where the hole is better screened. Satellites, multiplets and vibrations are left out.", "method": "Plane-wave PAW DFT in VASP 6.6.1, in r²SCAN, HSE06 and PBEsol, all on that one structure, with a cutoff of 450 eV, real-space projectors, Gaussian smearing of 0.05 eV, a shifted 2×2 mesh, and the Coulomb kernel cut off across the vacuum. The PAW files are Si_GW, H, Xe_GW and F. Each energy is the difference of two self-consistent total energies, with and without the hole (ΔSCF). The hole is spherical and has no spin, and the rest of the core is frozen. The runs have no spin. The electron leaves the slab. Our own classical correction turns the thin slab, with a hole in every cell, into a thick solid with one hole. It treats the hole as a charge in a layered dielectric (after Komsa and Pasquarello, Phys. Rev. Lett. 110, 095505, 2013), whose permittivity is the slab's own answer to a field in r²SCAN. With a hole the bands' fillings are held, with few or no empty bands, so VASP's warnings of too few bands and of their order are expected. The energy is minimised until a step gains under 3 meV, or for at most 16 steps (twice, if those still gain over 30), in PBEsol from the ground state's orbitals, and then in each other functional from the last one's. That aims at the state which grows out of the ground state, though where the hole pulls an empty level down, electrons can drift into it. HSE06 took one point of that mesh, plus r²SCAN's change from there to the whole mesh. Charges are Bader's, from critic2, and count the hole's own. They're only a rough guide to a shift, since a hole makes its atom's basin swell, and the border between two atoms of one element moves easily. So a species' gain of Bader electrons overstates what the hole draws from the slab, most of all where its atom is bonded to the surface. A bond here is a distance within about 0.4 Å of the sum of two covalent radii.", "scale": "The calculation gives only differences, so each functional is made to match one measured line of each element, which no shift depends on: F 1s at 694.31 eV in HF gas (as given by Beach, 1985); Xe 3d5/2 at 676.7 eV in Xe gas (as given by Schippers et al., 2014); Si 2p3/2 at 107.1 eV in SiH4 gas (our estimate from the 107.3 eV that Ozaki et al., 2016 give for Si 2p, which we take for the doublet's centre).", "known_errors": "Our lab check was on bare and ended faces of Si, Ge, diamond and SiC, small organic molecules on Si and Ge, and bare III–V faces. r²SCAN missed 31 measured shifts between two lines of one element in one sample by 0.12 eV on average, or 25% of their mean size (HSE06 by 0.12 eV and PBEsol by 0.14 eV), and by 0.6 at most, and had the right sign in 24 of the 25 of 0.2 eV or more. It missed 6 distances between lines of unlike elements by 0.17 eV on average, or 0.06% (HSE06 by 0.16 eV and PBEsol by 0.24 eV), and by 0.3 at most. In a change of those from one species or surface to another it missed by 0.23 eV, or 25% of the changes' mean size. That met our own marks. It had no case like this one, with such a species on this sort of substrate, so these values' errors may be larger. On the molecules by which we chose the PAW files, r²SCAN's shifts differed on average from those of all-electron PySCF, whose whole core relaxes, by 0.03 eV for F (3%; 8 molecules; 0.01 eV in the final-state part alone), 0.04 eV for Xe (1%; 2 molecules; 0.05 eV in the final-state part alone) and 0.18 eV for Si (7%; 6 molecules; 0.11 eV in the final-state part alone). In tests on a few insulators and semiconductors, a line moved by 0.03 eV on average and 0.16 at most with the holes twice as far apart, at the same coverage (21 holes, in PBEsol); by 0.03 eV on average and 0.10 at most with a thicker slab (9 holes, in PBEsol); by 0.01 eV on average and 0.08 at most with a finer k-mesh (15 holes, in PBEsol); by 0.03 eV on average and 0.13 at most with a cutoff of 600 eV and exact projectors (9 holes, in r²SCAN). No shift of a surface species from a free molecule was checked against measurements, and such a one also has the error of the face's vacuum level. The lines are for this coverage, and include the field of the species in the other cells. In three PBEsol tests outside metals, a quarter of the coverage moved a line by 0.14 to 0.37 eV, or 14 to 27% of the species' change to the vacuum level. A line also depends on its structure: bonds 0.02 Å shorter moved one molecule's Hf 4f by 0.22 eV.", "substrate": {"about": "Its own lines are of a hole on one atom near the clean slab's middle, which is only 4 Å under its outermost atoms, moved by their initial-state shifts to the mean of that element's atoms there.", "binding_energy_eV": {"Si 2p3/2": {"r²SCAN": 103.88, "HSE06": 103.96, "PBEsol": 104.03}}, "electronic_permittivity_in_the_slab's_middle_in_r²SCAN": 10.7, "change_of_the_vacuum_level_from_the_clean_face's_in_r²SCAN_eV": 0.31}, "lines": [{"line": "F 1s", "atom": "F1", "which_is": "F, bonded to Si of the surface", "atoms_like_it_with_itself": 2, "bond_lengths_ang": {"surface Si": [1.62]}, "height_over_the_clean_face's_outermost_heavy_atom_ang": 1.3, "binding_energy_eV": {"r²SCAN": 690.07, "HSE06": 689.96, "PBEsol": 690.01}, "shifts": [{"from": "free XeF2's F bonded to Xe", "eV": {"r²SCAN": -1.28, "HSE06": -1.26, "PBEsol": -1.46}, "initial-state_part_in_r²SCAN_eV": -0.01, "final-state_part_in_r²SCAN_eV": -1.27}], "in_r²SCAN": {"bader_charge_without_and_with_the_hole_e": [-0.86, -0.06], "species'_gain_of_bader_electrons_with_the_hole": 0.2, "correction_for_the_hole's_images_already_included_eV": 2.42}}, {"line": "Xe 3d5/2", "atom": "Xe2", "which_is": "Xe (which has no bond to the surface)", "atoms_like_it_with_itself": 1, "height_over_the_clean_face's_outermost_heavy_atom_ang": 4.0, "binding_energy_eV": {"r²SCAN": 675.07, "HSE06": 675.04, "PBEsol": 675.03}, "shifts": [{"from": "free XeF2's Xe bonded to 2 F", "eV": {"r²SCAN": -4.55, "HSE06": -4.79, "PBEsol": -4.44}, "initial-state_part_in_r²SCAN_eV": -3.53, "final-state_part_in_r²SCAN_eV": -1.02}], "in_r²SCAN": {"bader_charge_without_and_with_the_hole_e": [0.01, 0.97], "species'_gain_of_bader_electrons_with_the_hole": 0.07, "correction_for_the_hole's_images_already_included_eV": 3.19}}, {"line": "Si 2p3/2", "atom": "Si3", "which_is": "surface Si bonded to 3 Si, and to F of the species", "atoms_like_it_with_itself": 2, "bond_lengths_ang": {"Si": [2.34, 2.35, 2.35], "species F": [1.62]}, "height_over_the_clean_face's_outermost_heavy_atom_ang": 0.0, "binding_energy_eV": {"r²SCAN": 105.02, "HSE06": 105.09, "PBEsol": 105.04}, "shifts": [{"from": "the substrate's own line", "eV": {"r²SCAN": 1.14, "HSE06": 1.13, "PBEsol": 1.01}, "initial-state_part_in_r²SCAN_eV": 0.66, "final-state_part_in_r²SCAN_eV": 0.48}], "in_r²SCAN": {"bader_charge_without_and_with_the_hole_e": [0.83, -0.35], "correction_for_the_hole's_images_already_included_eV": 2.25}}], "agreement_of_the_functionals": {"shifts_whose_sign_they_agree_on": 3, "shifts_whose_sign_they_disagree_on": 0, "their_mean_span": "0.22 eV, or 10% of the shifts' mean size"}, "clean_face's_top_atoms'_binding_energies_in_r²SCAN_eV": ["Si bonded to H and 3 Si, 0.0 Å deep: 104.13", "Si bonded to 4 Si, 1.9 Å deep: 103.92"], "structure": {"about": "In Å, with z along the outward normal. The atoms with lines are numbered, and the rest of the species and the slab's nearest atoms follow.", "cell_ang": [[11.531, 0.0, 0.0], [0.0, 10.872, 0.0], [0.0, 0.0, 23.0]], "atoms": ["F1 0.00 0.00 0.00", "Xe2 0.09 2.96 2.69", "Si3 -0.03 -0.95 -1.31", "F -2.03 2.20 -0.02", "Si -1.97 3.17 -1.31", "Si 1.89 -2.29 -1.30", "Si -0.04 0.43 -3.21", "Si -1.97 -2.28 -1.29", "H -3.58 2.84 1.99", "H -3.90 -0.06 -0.08", "H 1.91 2.26 -0.09", "H 1.88 -3.17 -0.09", "H -1.96 -3.16 -0.08", "Si -1.96 1.79 -3.22", "Si -3.89 4.51 -1.30", "Si -0.04 4.49 -1.28", "H -4.08 3.19 2.42"]}, "run_times": ["the ground state of a slab in VASP, in PBEsol and then r²SCAN, with its answer to a field (87 atoms): 399 s on 16 vCPUs (Intel Xeon).", "the ground state of a slab in VASP, in PBEsol and then r²SCAN and then HSE06 (87 atoms): 583 s on 16 vCPUs (AMD EPYC).", "a core hole of a slab in VASP, in PBEsol and then r²SCAN, 3 runs (87 atoms): 246 to 262 s each on 16 vCPUs (AMD EPYC, Intel Xeon).", "a core hole of a slab in VASP, in PBEsol and then r²SCAN and then HSE06, 3 runs (87 atoms): 374 to 485 s each on 16 vCPUs (AMD EPYC, Intel Xeon)."]}